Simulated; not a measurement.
{"formula": "Cs3TlV2O8", "space_group": "P-3m1", "property": "relaxed structure and formation energy", "method": {"name": "r²SCAN", "program": "dft", "known_error": "On oxides and halides in our tests, it missed measured formation enthalpies by 0.07 eV per atom and volumes by 1% on average. Its competing phases and elements may have used any of our builds. Put on one zero, their energies agreed within 0.13 meV per atom in nine of ten, but about one magnetic run in fifty ended in another state."}, "notes": ["A learned potential took the relaxation's first steps, and DFT finished it. No distortion of lower symmetry was looked for, except any that an order of spins or orbitals brings, so the crystal may be unstable against one.", "The values with spin–orbit coupling rest on a further run, with no atom moved. All the others leave it out.", "The hull is built from a list of measured and predicted phases of these elements, in the same method. Most of those were relaxed by a learned potential and then loosely by DFT, which in a few left the potential's cell as it was.", "In our tests the cohesive energies of 22 transition metals missed by 0.4 eV per atom on average, and a compound carries its elements' errors in proportion.", "Without spin–orbit coupling, which lowers free atoms of Tl, Pb, Bi and Po, the cohesive energy is too high.", "A label such as Cs1 counts that element's sites, in the structure's order.", "The formation energy is relative to bcc Cs, hcp Tl, bcc V and O₂ molecules.", "Our list of phases has no other structure of this formula, so none was compared.", "In a chromate or an alkali metal's vanadate, the gap in r²SCAN can be too wide, as four were by 15 to 23% in our tests."], "values": {"formation_energy_eV_per_atom": -2.183, "energy_above_hull_meV_per_atom": 22, "cohesive_energy_eV_per_atom": 4.77, "band_gap_eV": 2.92, "gap_is_direct": false, "least_direct_gap_eV": 2.95, "density_g_per_cm3": 5.24, "volume_Å3_per_atom": 18.84, "magnetic_order": "none", "formation_energy_with_spin_orbit_eV_per_atom": -2.175, "band_gap_with_spin_orbit_eV": 2.93, "least_direct_gap_with_spin_orbit_eV": 2.96, "dimensions_of_bonding": 3, "is_polar": false, "nearest_neighbours_Å": {"V–O": 1.66, "Tl–O": 2.26, "Cs–O": 2.93}, "neighbours": {"Cs1": "12 O (6 at 3.40 and 6 at 3.57 Å)", "Cs2": "7 O (1 at 2.93 and 6 at 3.09 Å) [3 more O at 3.55 Å]", "Tl": "6 O at 2.26 Å [TlO₆ octahedron]", "V": "4 O (1 at 1.66 and 3 at 1.73 Å) [VO₄ tetrahedron]", "O1": "1 V at 1.66 Å and 4 Cs (1 at 2.93 and 3 at 3.57 Å)", "O2": "1 V at 1.73 Å, 1 Tl at 2.26 Å (V–O–Tl 163°) and 3 Cs (2 at 3.09 and 1 at 3.40 Å)"}, "shortest_distances_of_other_pairs_Å": {"Cs–V": 3.51, "Tl–V": 3.95, "Cs–Tl": 3.97}, "lowest_mixture_of_other_formulas": [{"formula": "Cs5V3O10", "space_group": "P4_12_12", "share_of_atoms": 0.643, "formation_energy_eV_per_atom": -2.503, "structure_is_by_analogy": true}, {"formula": "Tl2O3", "space_group": "Ia-3", "share_of_atoms": 0.179, "formation_energy_eV_per_atom": -0.783, "structure_is_from": "the Materials Project"}, {"formula": "CsVO3", "space_group": "Pbcm", "share_of_atoms": 0.179, "formation_energy_eV_per_atom": -2.556, "structure_is_from": "the Materials Project"}], "energy_above_that_mixture_meV_per_atom": 22}, "structure": {"cell": {"a": 6.071, "c": 8.265}, "sites": [["Cs", "1a", 0, 0, 0], ["Cs", "2d", "1/3", "2/3", 0.2746], ["Tl", "1b", 0, 0, 0.5], ["V", "2d", "1/3", "2/3", 0.7199], ["O", "2d", "1/3", "2/3", 0.9202], ["O", "6i", 0.1763, 0.8237, 0.6555]], "relaxed_in": "r²SCAN", "before_relaxation": {"source": "a calculated one from the Alexandria database", "space_group": "P-3m1", "cell": {"a": 6.162, "c": 8.41}, "sites": [["Cs", "1a", 0, 0, 0], ["Cs", "2d", "1/3", "2/3", 0.2733], ["Tl", "1b", 0, 0, 0.5], ["V", "2d", "1/3", "2/3", 0.7203], ["O", "2d", "1/3", "2/3", 0.9213], ["O", "6i", 0.1754, 0.8246, 0.6567]]}}, "notes_on_the_results": {"notes": ["Through its 6 O, Tl shares corners with 6 V. Through its 4 O, V shares corners with 3 Tl. That count leaves out Cs.", "No moments survive from a start with parallel spins.", "The band gap is indirect, from A to K. The least direct gap lies at M."]}, "run_times": {"relaxation_and_ground_state": ["The learned potential PET-OMat, first guess at the structure, which DFT may not use (14 atoms): 10 s on 4 vCPUs (AMD EPYC).", "r²SCAN single point, 3 runs (14 atoms): from 8 s (36 k-points) to 17 s (144 k-points) on 4 vCPUs (Intel Xeon), summing to 41 s.", "r²SCAN relaxation (14 atoms, 36 k-points, 6 steps): 15 s on 4 vCPUs (Intel Xeon).", "r²SCAN single point with band energies, 3 runs (14 atoms, 36 k-points): from 12 s (bands at 12 k-points) to 26 s (bands at 48 k-points) on 4 vCPUs (Intel Xeon), summing to 58 s.", "r²SCAN+SOC single point with band energies (14 atoms, 36 k-points, bands at 10 k-points): 9 s on 16 vCPUs (Intel Xeon).", "Together these used 11 vCPU-minutes."]}}